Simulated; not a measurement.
{"formula": "Cs4Au3As", "space_group": "Pmm2", "property": "Mössbauer parameters", "of": {"nucleus": "197Au"}, "method": {"name": "r²SCAN", "program": "dft", "known_error": "Those of linear gold(I) were 11 to 38% too small, and those of square-planar gold(III) up to 1.9 mm/s off, most of all where the measured one is near zero."}, "notes": ["Spin–orbit coupling is left out, which can move the gradients at and beside Au. In our tests it moved some heavy elements' by next to nothing, and Bi's in Bi₂Se₃ by over half.", "The line was fitted to shifts from −1.47 to +2.45 mm/s, so one outside that range may be further off."], "caution": "The crystal's structure or ground state is in some doubt; see the notes after the results.", "values": {"sites": {"Au1": {"isomer_shift_mm_per_s": null, "quadrupole_splitting_mm_per_s": 2.55, "Vzz_1e21_V_per_m2": 23.2, "asymmetry": 0.45, "Vzz_axis": "along b"}, "Au2": {"isomer_shift_mm_per_s": null, "quadrupole_splitting_mm_per_s": -5.23, "Vzz_1e21_V_per_m2": -48.9, "asymmetry": 0.23, "Vzz_axis": "along a"}, "Au3": {"isomer_shift_mm_per_s": null, "quadrupole_splitting_mm_per_s": 2.53, "Vzz_1e21_V_per_m2": 23.3, "asymmetry": 0.39, "Vzz_axis": "along b"}}}, "structure": {"cell": {"a": 4.736, "b": 5.429, "c": 12.596}, "sites": [["Cs", "1a", 0, 0, 0], ["Cs", "1b", 0, 0.5, 0.497], ["Cs", "1c", 0.5, 0, 0.7079], ["Cs", "1d", 0.5, 0.5, 0.2055], ["Au", "1a", 0, 0, 0.2916], ["Au", "1b", 0, 0.5, 0.8242], ["Au", "1c", 0.5, 0, 0.4162], ["As", "1d", 0.5, 0.5, 0.8894]], "relaxed_in": "r²SCAN", "starting_structure": "a calculated one from the Alexandria database"}, "ground_state": {"method": "r²SCAN", "program": "dft", "energy_above_hull_meV_per_atom": 58, "magnetic_order": "none"}, "notes_on_the_results": {"notes": ["The parameters are for atoms at rest. Velocities are for the γ ray of 77.3 keV. The splitting has the sign of eQVzz, for the ground level's tabulated quadrupole moment Q of +547 mb (Stone, IAEA, INDC(NDS)-0833, 2021). A site's number counts its element's sites in the structure's order.", "At Au1 the isomer shift comes out as +6.71 mm/s.", "At Au2 the isomer shift comes out as +4.61 mm/s.", "At Au3 the isomer shift comes out as +6.73 mm/s.", "By Löwdin's projections in the DFT code, Au1's d orbitals hold 9.80 electrons, and dxy + dx²−y² − (dxz + dyz)/2 − dz² is 0.00, with z along the axis of Vzz; Au2's d orbitals hold 9.66 electrons, and dxy + dx²−y² − (dxz + dyz)/2 − dz² is +0.16, with z along the axis of Vzz; Au3's d orbitals hold 9.80 electrons, and dxy + dx²−y² − (dxz + dyz)/2 − dz² is 0.00, with z along the axis of Vzz. These counts move charge from anions to cations, so they compare only between sites with like neighbours, and to about 0.03 electron. A positive imbalance makes Vzz more positive, but uneven p orbitals, which aren't counted, often outweigh it.", "The isomer shift is against a source in Pt, from the density at the nucleus by a straight line that is fitted to the measured shifts of 12 sites. It misses those by nearly a fifth of their range, so the shift isn't given as a value.", "The remaining notes are on the crystal's structure and ground state.", "The ground state's bands, in r²SCAN, touch or overlap only slightly, and that functional can close a real gap.", "Spin–orbit coupling takes the ground state's density of states at the Fermi level from 0.11 to 0.19 per eV per atom."]}, "run_times": {"this_property": ["r²SCAN single point with electric field gradients (8 atoms, 1,300 k-points): 3.7 min on 4 vCPUs (Intel Xeon).", "r²SCAN single point with electric field gradients on a coarser k-mesh as a check (8 atoms, 616 k-points): 2.6 min on 4 vCPUs (Intel Xeon).", "r²SCAN single point (8 atoms, 288 k-points): 31 s on 4 vCPUs (AMD EPYC).", "Together these used 28 vCPU-minutes."]}}